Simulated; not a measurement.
{"formula": "YAu6Al", "space_group": "C2/m", "property": "plasma frequency and Fermi velocity", "method": {"name": "r²SCAN", "program": "The DFT code and BoltzTraP2 26.3.1", "known_error": "In our tests on 28 metals, its plasma frequencies missed the measured ones by 13% in the median and were mostly too high, most of all in the magnets Fe and FeSn, at 1.7 and 2.6 times the measured."}, "notes": ["BoltzTraP2 interpolated the bands from 3186 irreducible k-points. The sums over the Fermi surface are at 300 K, without spin–orbit coupling. The plasma frequency is Drude's, unscreened. All electrons are taken to have one mean free path λ, which isn't calculated. Correlations that make electrons heavier are left out."], "values": {"plasma_frequency_eV": 5.07, "rms_fermi_velocity_1e5_m_per_s": 7.81, "resistivity_times_mean_free_path_1e-16_ohm_m2": 15.6, "lowest_plasma_frequency_eV": 4.19, "highest_plasma_frequency_eV": 5.61, "resistivity_times_mean_free_path_along_best_axis_1e-16_ohm_m2": 13.5, "resistivity_times_mean_free_path_along_worst_axis_1e-16_ohm_m2": 21.5}, "structure": {"cell": {"a": 9.325, "b": 4.356, "c": 7.875, "beta": 113.73}, "sites": [["Y", "2a", 0, 0, 0], ["Au", "4i", 0.2216, 0, 0.3808], ["Au", "4i", 0.2535, 0, 0.8579], ["Au", "4i", 0.4812, 0, 0.2723], ["Al", "2c", 0, 0, 0.5]], "relaxed_in": "r²SCAN", "starting_structure": "a calculated one from the Alexandria database"}, "ground_state": {"method": "r²SCAN", "program": "dft", "energy_above_hull_meV_per_atom": 58, "magnetic_order": "none"}, "notes_on_the_results": {"notes": ["The plasma frequency is 5.61 eV along b, 5.30 at 2° from [10−1] and 4.19 at 13° from [101], with a root mean square of 5.07. On their own k-mesh, these sums have 0.30 states per eV and atom at the Fermi level.", "The resistivity times λ is 13.5 × 10⁻¹⁶ Ω m² along b, 14.0 along [10−1] and 21.5 at 10° from [101], with a harmonic mean of 15.6."]}, "run_times": {"this_property": ["r²SCAN single point with band energies, 9 runs (8 atoms, 375 k-points): from 11 s (bands at 148 k-points) to 24 s (bands at 1,062 k-points) on 16 vCPUs (AMD EPYC), summing to 2.7 min.", "BoltzTraP2, band interpolation and Boltzmann transport, 3 runs (8 atoms, 5 bands): from 10 s (148 irreducible k-points) to 29 s (1,101 irreducible k-points) on 4 vCPUs, summing to 49 s.", "BoltzTraP2, band interpolation and Boltzmann transport (8 atoms, 5 bands, 3,186 irreducible k-points): 29 s on 32 vCPUs (Intel Xeon).", "Together these used 62 vCPU-minutes."]}}